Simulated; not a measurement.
{"material": "amorphous SiO₂/largely crystalline HfO₂ with an oxide layer of 75% B and 25% Pm", "family": "dipole layers between amorphous silica and largely crystalline hafnia", "design": {"dopant": "B", "codopant": "Pm", "share": 25}, "added_cations_1e14_per_cm2": {"B": 5.44, "Pm": 1.81}, "method": "Learned potentials made this structure. NEP89 quenched the two films, and PET-MAD relaxed them, and then, with every mass set to 25 u, melted the middle of the stack at 5000 K, held it at 3200 K for 4.5 ps, cooled it to 1400 K in 9 ps and then to 100 K, and relaxed it. r²SCAN in our DFT code at 500 eV (PAW, Γ point, dipole correction) then relaxed it for up to 12 steps, towards 0.12 eV/Å. Atoms tagged 0 stayed where the potentials put them, and those tagged 2 moved as one body. The undoped stacks' and crystalline oxides' values were calculated beforehand in our DFT code, with the same PAW files. A threshold shift is the vacuum step of a blank, which is the same stack with a layer of HfO₂, less this stack's. The learned potential is poor for open 4f shells, so it melted La in place of Pm, and only the DFT relaxation tells the two apart. There Pm is trivalent, with its 4f electrons held in the core, so their levels are left out of the gap.", "check_against_measurements": "This method missed its check: for six elements, differences between mean shifts were 0.32 V off, where 0.25 was allowed and predicting no change gives 0.44. That supports a large change's direction, and not its size. The other quantities are unchecked. No measured shift was compared for B. No measured shift was compared for Pm.", "limits": "There is no silicon channel, gate metal or fixed charge, and the layer was put at the interface by hand. The potentials have no explicit long-range electrostatics. PET-MAD's energies favour large dipoles more than r²SCAN's do, so it probably exaggerates differences between layers. The slab's free faces can set its gap. The melt's height is fixed by an assumed volume for each oxide, which the added thickness mostly repeats.", "note": "This is one small glass. Its step scatters from glass to glass by 0.6 to 1.2 V, depending on the layer, so only the mean of many is a prediction. A state's shares are as our DFT code divides it among the atoms, and another division would give other shares.", "caution": "Some of these results are doubtful; see the notes after them.", "zero_of_the_shifts": "The blank only adds HfO₂ to HfO₂, which should shift nothing, yet its vacuum step lies 0.26 ± 0.05 V from that of the stack with no layer, for an unknown cause. So the zero of these shifts is unsure by about that much, and those from the blank were mostly more negative than the measured ones.", "threshold_shift_of_all_cells_V": {"mean": -0.311, "standard_error": 0.077, "cells": 128, "mean_from_the_stack_with_no_layer": -0.047}, "r2SCAN": {"vacuum_step_hafnia_less_silica_eV": -1.073, "slab_gap_eV": 4.248, "highest_filled_state_shares": {"O": 0.95, "Si": 0.0, "Hf": 0.05, "B": 0.0, "Pm": 0.0}, "lowest_empty_state_shares": {"O": 0.41, "Si": 0.01, "Hf": 0.55, "B": 0.01, "Pm": 0.02}, "threshold_shift_V": -0.871, "largest_force_left_eV_per_angstrom": 0.283, "dopants": {"B": {"effective_coordination_number": 2.98, "oxygen_bond_angstrom": 1.373, "share_of_its_oxygens_on_Si": 0.35, "share_of_its_oxygens_on_Hf": 0.59}, "Pm": {"effective_coordination_number": 5.93, "oxygen_bond_angstrom": 2.429, "share_of_its_oxygens_on_Si": 0.21, "share_of_its_oxygens_on_Hf": 0.86}}, "Si_O_Si_bridges": 43, "oxygens_on_one_Si": 10, "O_O_bonds": 0}, "structure_from_the_learned_potentials": {"cell_angstrom": [10.5, 10.5, 29.0], "elements": "O O O O O Si Si O Si Si Si Si O O O O O O Si O O O Si O Si Si O Si Si O O O O O O Si O O O O Si O O O O Si Si Si O O O Si Si Si O O O O O O O Si O O O Si O O Si Si O O Hf Hf O Hf Hf O Hf O O O O O Hf O O O O Hf O O Hf Hf Hf Hf Hf O Hf O O Hf Hf O O O O O O O O Hf O O Hf O Hf O O O O O Hf O O Hf O O O O O Hf O O O O Hf O Hf O O O Hf O O O O O O B Pm Pm O O O B O B O O O B B B", "tags": "11100010101011010011110001001100010111001110101101010011110111000111000021212112221112111112212111112221211122222222222121111112212221112112122211111111111111111111", "positions_angstrom": [[7.327, 0.399, 10.22], [1.018, 7.933, 9.732], [9.686, 10.303, 13.863], [3.056, 2.138, 5.498], [9.836, 2.84, 7.79], [6.588, 8.017, 8.747], [8.848, 5.439, 13.862], [6.633, 6.939, 7.543], [2.609, 8.225, 9.464], [5.746, 5.693, 7.055], [5.453, 4.242, 11.204], [9.728, 3.36, 6.236], [9.549, 9.95, 10.889], [5.921, 1.639, 12.146], [7.892, 8.933, 8.592], [2.776, 0.575, 11.196], [4.562, 0.267, 6.665], [6.863, 2.815, 7.73], [7.766, 6.295, 11.04], [2.206, 3.212, 11.488], [8.529, 1.39, 12.364], [6.799, 7.407, 10.273], [1.737, 2.535, 6.331], [1.404, 1.349, 7.407], [3.181, 6.99, 6.91], [0.366, 6.463, 10.063], [0.522, 5.616, 8.739], [4.098, 9.515, 7.531], [9.814, 0.281, 12.318], [1.942, 9.22, 12.938], [2.936, 9.624, 8.683], [5.341, 8.984, 8.421], [10.031, 4.957, 6.361], [0.583, 1.272, 12.309], [1.696, 6.51, 6.509], [1.632, 1.735, 11.17], [3.312, 8.424, 10.896], [1.28, 7.512, 14.418], [3.284, 7.019, 8.545], [5.412, 4.876, 8.416], [3.133, 9.664, 11.93], [0.721, 1.747, 9.829], [6.858, 4.964, 10.812], [1.871, 3.975, 7.1], [4.039, 5.067, 11.133], [6.883, 3.196, 6.136], [1.404, 5.893, 14.25], [2.54, 4.796, 11.718], [3.531, 8.483, 6.409], [2.53, 5.252, 13.279], [0.426, 2.668, 5.375], [5.732, 9.385, 13.703], [5.512, 3.273, 8.53], [0.095, 1.511, 8.363], [8.505, 6.316, 15.213], [8.102, 6.217, 12.63], [1.366, 5.73, 11.103], [10.458, 5.508, 13.664], [6.562, 4.777, 6.006], [4.484, 9.754, 12.751], [7.005, 9.884, 12.797], [8.59, 10.126, 9.477], [9.449, 0.382, 8.265], [4.343, 6.039, 6.33], [8.344, 2.953, 5.528], [7.124, 0.661, 11.814], [5.374, 3.02, 10.109], [4.178, 7.371, 15.135], [0.892, 5.282, 7.201], [4.426, 1.811, 6.288], [4.299, 2.592, 7.712], [5.72, 2.302, 5.44], [7.299, 1.808, 23.195], [1.78, 5.98, 17.964], [2.046, 0.665, 23.614], [3.941, 8.938, 16.409], [3.798, 1.815, 23.194], [5.346, 9.639, 20.014], [8.827, 1.95, 14.585], [2.043, 5.918, 23.622], [0.295, 3.068, 21.615], [9.046, 8.358, 23.563], [0.202, 7.281, 17.51], [8.642, 7.207, 19.474], [0.384, 3.089, 19.495], [5.55, 0.665, 23.617], [3.172, 2.379, 15.04], [1.723, 5.245, 15.713], [8.967, 9.752, 19.944], [7.022, 2.352, 19.483], [2.141, 1.897, 19.444], [0.293, 5.594, 21.807], [3.794, 7.068, 23.192], [10.47, 8.067, 19.403], [9.046, 9.726, 22.085], [4.003, 7.638, 19.39], [6.976, 8.658, 19.133], [5.032, 1.956, 19.341], [7.415, 5.458, 19.165], [2.375, 9.48, 19.945], [9.044, 5.916, 23.625], [0.295, 1.811, 23.195], [5.547, 9.73, 22.089], [3.376, 3.356, 17.452], [5.546, 5.921, 23.621], [5.755, 4.3, 20.007], [3.732, 5.71, 18.751], [1.959, 4.356, 20.032], [7.298, 0.343, 21.797], [5.545, 3.107, 23.569], [9.047, 3.103, 23.577], [2.045, 9.732, 22.085], [2.042, 8.36, 23.558], [0.295, 8.32, 21.605], [7.296, 7.066, 23.194], [0.295, 0.347, 21.799], [9.045, 4.476, 22.102], [7.305, 3.066, 21.616], [5.542, 8.361, 23.564], [6.097, 7.81, 13.866], [3.796, 8.32, 21.606], [3.729, 0.251, 17.414], [1.768, 3.213, 16.067], [2.843, 7.785, 17.642], [5.99, 6.949, 19.676], [3.794, 3.715, 19.372], [8.547, 3.874, 14.066], [7.3, 8.315, 21.607], [3.795, 5.593, 21.809], [5.289, 8.446, 17.856], [3.799, 0.346, 21.801], [5.546, 4.481, 22.099], [2.048, 3.106, 23.569], [7.994, 9.226, 17.281], [7.482, 6.164, 17.332], [1.547, 6.903, 19.694], [0.294, 7.068, 23.191], [6.122, 6.006, 15.412], [3.54, 0.474, 19.362], [9.044, 0.66, 23.615], [0.032, 9.958, 18.288], [7.298, 5.592, 21.808], [2.043, 4.479, 22.098], [3.798, 3.068, 21.612], [5.572, 3.815, 12.786], [6.565, 2.224, 14.355], [7.057, 0.607, 18.284], [7.219, 3.574, 18.083], [8.203, 0.837, 16.159], [7.361, 6.154, 16.002], [10.126, 9.006, 16.053], [4.984, 1.944, 16.199], [0.072, 2.335, 15.406], [0.735, 4.076, 17.799], [9.04, 4.278, 19.953], [9.693, 0.153, 19.13], [2.129, 9.46, 15.337], [1.897, 8.748, 14.216], [9.279, 6.468, 10.41], [9.519, 1.503, 19.247], [5.365, 10.019, 15.161], [7.737, 0.089, 17.206], [5.437, 7.024, 14.789], [6.031, 2.582, 13.159]]}, "structure_after_r2SCAN": {"cell_angstrom": [10.5, 10.5, 29.0], "elements": "O O O O O Si Si O Si Si Si Si O O O O O O Si O O O Si O Si Si O Si Si O O O O O O Si O O O O Si O O O O Si Si Si O O O Si Si Si O O O O O O O Si O O O Si O O Si Si O O Hf Hf O Hf Hf O Hf O O O O O Hf O O O O Hf O O Hf Hf Hf Hf Hf O Hf O O Hf Hf O O O O O O O O Hf O O Hf O Hf O O O O O Hf O O Hf O O O O O Hf O O O O Hf O Hf O O O Hf O O O O O O B Pm Pm O O O B O B O O O B B B", "tags": "11100010101011010011110001001100010111001110101101010011110111000111000021212112221112111112212111112221211122222222222121111112212221112112122211111111111111111111", "positions_angstrom": [[7.39, 0.41, 10.254], [1.016, 7.919, 9.74], [9.799, 9.569, 13.597], [3.056, 2.138, 5.498], [9.836, 2.84, 7.79], [6.588, 8.017, 8.747], [8.653, 5.465, 13.797], [6.633, 6.939, 7.543], [2.606, 8.216, 9.456], [5.746, 5.693, 7.055], [5.336, 4.248, 11.2], [9.728, 3.36, 6.236], [9.57, 9.854, 10.817], [6.1, 1.748, 12.114], [7.892, 8.933, 8.592], [2.69, 0.537, 11.077], [4.562, 0.267, 6.665], [6.863, 2.815, 7.73], [7.7, 6.316, 11.009], [2.094, 3.158, 11.494], [8.592, 1.14, 12.553], [6.74, 7.421, 10.262], [1.737, 2.535, 6.331], [1.404, 1.349, 7.407], [3.181, 6.99, 6.91], [0.309, 6.466, 10.051], [0.522, 5.616, 8.739], [4.098, 9.515, 7.531], [9.877, -0.004, 12.325], [1.853, 9.136, 12.779], [2.936, 9.624, 8.683], [5.341, 8.984, 8.421], [10.031, 4.957, 6.361], [0.558, 1.1, 12.331], [1.696, 6.51, 6.509], [1.541, 1.674, 11.183], [3.355, 8.404, 10.862], [0.992, 7.425, 14.175], [3.284, 7.019, 8.545], [5.412, 4.876, 8.416], [3.062, 9.658, 11.855], [0.626, 1.754, 9.852], [6.757, 4.99, 10.885], [1.871, 3.975, 7.1], [3.905, 5.042, 11.076], [6.883, 3.196, 6.136], [1.221, 5.832, 14.152], [2.422, 4.741, 11.688], [3.531, 8.483, 6.409], [2.38, 5.155, 13.252], [0.426, 2.668, 5.375], [5.553, 9.371, 13.629], [5.512, 3.273, 8.53], [0.095, 1.511, 8.363], [8.242, 6.313, 15.148], [8.065, 6.363, 12.58], [1.237, 5.693, 11.121], [10.265, 5.312, 13.686], [6.562, 4.777, 6.006], [4.375, 9.928, 12.686], [6.878, 9.843, 12.794], [8.611, 10.11, 9.466], [9.449, 0.382, 8.265], [4.343, 6.039, 6.33], [8.344, 2.953, 5.528], [7.157, 0.608, 11.848], [5.33, 3.028, 10.102], [3.869, 7.303, 14.846], [0.892, 5.282, 7.201], [4.426, 1.811, 6.288], [4.299, 2.592, 7.712], [5.72, 2.302, 5.44], [6.896, 1.658, 22.878], [1.36, 5.794, 17.744], [1.644, 0.514, 23.297], [3.54, 8.796, 16.189], [3.396, 1.665, 22.877], [5.005, 9.539, 19.699], [8.518, 2.072, 14.506], [1.64, 5.768, 23.305], [-0.107, 2.918, 21.298], [8.644, 8.208, 23.246], [-0.18, 7.116, 17.269], [8.28, 7.035, 19.249], [0.028, 2.887, 19.179], [5.148, 0.514, 23.3], [2.932, 2.219, 14.775], [1.568, 5.207, 15.616], [8.523, 9.615, 19.619], [6.733, 2.248, 19.094], [1.768, 1.748, 19.17], [-0.109, 5.443, 21.49], [3.391, 6.918, 22.875], [10.099, 7.937, 19.11], [8.644, 9.576, 21.768], [3.57, 7.445, 19.118], [6.57, 8.43, 18.85], [4.704, 1.821, 18.979], [7.015, 5.328, 18.916], [1.981, 9.36, 19.635], [8.641, 5.766, 23.308], [-0.107, 1.661, 22.878], [5.145, 9.579, 21.772], [3.065, 3.159, 17.192], [5.143, 5.77, 23.304], [5.382, 4.146, 19.693], [3.337, 5.532, 18.47], [1.544, 4.225, 19.702], [6.896, 0.193, 21.48], [5.143, 2.956, 23.252], [8.644, 2.953, 23.26], [1.643, 9.582, 21.768], [1.64, 8.209, 23.241], [-0.108, 8.169, 21.288], [6.894, 6.915, 22.877], [-0.108, 0.196, 21.482], [8.643, 4.325, 21.785], [6.903, 2.916, 21.299], [5.14, 8.21, 23.247], [5.819, 7.772, 13.645], [3.394, 8.17, 21.289], [3.352, 0.101, 17.168], [1.579, 3.113, 15.762], [2.45, 7.605, 17.361], [5.568, 6.78, 19.455], [3.431, 3.563, 19.101], [8.148, 3.937, 13.876], [6.898, 8.165, 21.29], [3.392, 5.442, 21.492], [4.871, 8.263, 17.615], [3.397, 0.196, 21.484], [5.143, 4.33, 21.782], [1.645, 2.955, 23.252], [7.591, 9.084, 17.035], [7.003, 6.219, 17.153], [1.204, 6.808, 19.451], [-0.108, 6.917, 22.874], [5.838, 5.942, 15.124], [3.199, 0.332, 19.105], [8.642, 0.509, 23.298], [-0.378, 9.838, 17.989], [6.895, 5.442, 21.491], [1.64, 4.328, 21.781], [3.395, 2.918, 21.295], [5.338, 3.795, 12.778], [6.267, 2.23, 14.427], [6.646, 0.672, 17.67], [6.838, 3.513, 17.711], [8.158, 0.502, 15.782], [7.012, 6.149, 15.818], [9.736, 8.852, 15.793], [4.655, 1.728, 16.116], [-0.191, 2.328, 15.122], [0.364, 3.87, 17.494], [8.59, 4.058, 19.635], [9.25, 0.006, 18.807], [1.722, 9.366, 15.186], [1.555, 8.693, 14.027], [9.204, 6.453, 10.335], [9.04, 1.359, 18.913], [5.161, 9.914, 15.111], [7.417, -0.063, 16.806], [5.133, 6.96, 14.524], [5.888, 2.611, 13.175]]}, "notes_on_the_results": {"known_limit": "Where our DFT code holds a lanthanide's 4f shell in the core, it uses pslibrary's PAW files with an added f projector. That projector was set by agreement with VASP, so a repeat in VASP isn't wholly independent. "}, "run_times": ["melt and quench of 2 cells with the learned potential PET-MAD, 64 runs (164 atoms): 3,337 to 7,454 s each on 4 vCPUs (AMD EPYC).", "r²SCAN relaxation in our DFT code, 128 runs (164 atoms): 127 to 736 s each on 16 vCPUs (AMD EPYC, Intel Xeon).", "HSE06 single point in our DFT code, 4 runs (164 atoms): 388 to 731 s each on 16 vCPUs (AMD EPYC, Intel Xeon)."]}